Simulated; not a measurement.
{"formula": "LaAc5P6", "space_group": "C2/m", "property": "refractive index and optical absorption", "method": {"name": "r²SCAN+rVV10 by independent particles, moved to HSE06's gap, without excitons, local fields, phonons or spin–orbit coupling", "program": "dft", "known_error": "In our tests on 54 crystals with direct gaps over 1.2 eV, it missed the refractive index measured below the gap by 3% on average, while Abbe numbers were about a quarter too high, and absorption near the edge was often only half the measured."}, "notes": ["r²SCAN+rVV10 misplaces the f levels of La, so the transitions from or to them are unreliable.", "Coordinates of k are in the reciprocal axes of the conventional cell."], "caution": "Some of these results are doubtful; see the notes after them.", "values": {"refractive_index_at_long_wavelengths": 3.66, "electronic_permittivity": 13.4, "refractive_index_at_589_nm": 3.02, "birefringence_at_long_wavelengths": 0.007, "birefringence_at_589_nm": 0.004, "abbe_number": null, "onset_of_direct_absorption_at_1_per_μm_eV": 0.67, "onset_above_band_gap_eV": 0.2, "onset_of_direct_absorption_at_10_per_μm_eV": 0.92, "direct_absorption_at_589_nm_per_μm": 22, "efficiency_of_an_ideal_solar_cell_0.5_μm_thick_by_direct_absorption_percent": 12.2}, "structure": {"cell": {"a": 7.656, "b": 13.261, "c": 7.657, "beta": 109.48}, "sites": [["La", "2a", 0, 0, 0], ["Ac", "2d", 0, 0.5, 0.5], ["Ac", "4g", 0, 0.3335, 0], ["Ac", "4h", 0, 0.1668, 0.5], ["P", "4i", 0.2456, 0, 0.7532], ["P", "8j", 0.2462, 0.164, 0.2469]], "relaxed_in": "r²SCAN+rVV10", "starting_structure": "a calculated one from the Alexandria database"}, "ground_state": {"method": "r²SCAN+rVV10", "program": "dft", "energy_above_hull_meV_per_atom": 6, "magnetic_order": "none"}, "notes_on_the_results": {"notes": ["Every transition is moved up by 0.26 eV, which makes the least direct gap 0.67 eV, as in HSE06. The band gap in HSE06 is 0.47 eV, and without phonons nothing is absorbed between the two.", "The transition across r²SCAN+rVV10's least direct gap, at the zone-boundary point k = (0, 1, 0), is allowed: its Kane energy 2|p|²/m is 2.18 eV, as a mean over polarisations. That is summed over the 2 transitions within about 0.03 eV of the lowest.", "Up to 8 eV, the mean ε₂, smoothed by 0.1 eV, has peaks of 8.0 at 1.0 eV and 9.5 at 6.1 eV.", "Light of 589 nm lies above the direct gap, so the index there is the real part of a complex one, which we haven't tested and which can change fast with the wavelength. The mean index doesn't rise from 656 nm to 486, where it is 3.08 and 2.92, so it has no Abbe number.", "Sunlight (AM1.5G) offers 66.8 mA/cm² above the band gap of 0.47 eV, of which a film 500 nm thick on a mirror, with no reflection at its front, absorbs 61.0 by direct transitions. With only the radiative loss of a perfect absorber with that gap, a film's efficiency would be 12.2%.", "Spin–orbit coupling, which is left out, narrows the least direct gap by 0.23 eV, and may move the onsets by as much. A solar cell's efficiency could be far from this one.", "The onsets share the error of HSE06's gap. In our tests on 27 semiconductors to which it gave under 1 eV, HSE06 missed the measured gap by 0.2 eV on average.", "The remaining notes are on the crystal's structure and ground state.", "In r²SCAN+rVV10, a gap as narrow as this crystal's is often half the real one, or less."]}, "run_times": {"this_property": ["HSE06 single point (12 atoms, 36 k-points): 34 s on 16 vCPUs (AMD EPYC).", "HSE06 single point with band energies (12 atoms, 36 k-points, bands at 5 k-points): 41 s on 32 vCPUs (Intel Xeon).", "r²SCAN+rVV10 single point with independent-particle optics, 2 runs (12 atoms, 96 k-points): 41 s (1 k-point for the optics, 89 empty bands) and 26 min (137 empty bands, k·p interpolation between the k-points) on 16 vCPUs (Intel Xeon).", "Together these used 7.5 vCPU-hours."]}}